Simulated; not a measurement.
{"formula": "Tl3VBr6", "space_group": "P2_1/c", "property": "magnetic ground state among collinear orders", "method": {"name": "r²SCAN+U+rVV10 (U = 1 eV on V)", "program": "dft", "known_error": "On oxides and halides with a U in our tests, it told rightly whether a magnet has a net moment or is an antiferromagnet in 158 of 184, missed measured ordered moments by 0.3 μB on average, and gave an order to 10 of 11 that really have none. Its competing phases and elements may have used any of our builds. Put on one zero, their energies agreed within 0.13 meV per atom in nine of ten, but about one magnetic run in fifty ended in another state."}, "notes": ["The moments are spins alone, and a site's is that within a sphere whose radius is about 0.4 of its atom's shortest bond.", "The values with spin–orbit coupling rest on a further run, with no atom moved and the spins started along c. All the others leave it out.", "In our tests on five chlorides and bromides, the gap in r²SCAN with a U was up to 1.5 eV too narrow."], "caution": "Some of these results are doubtful; see the notes after them.", "structure": {"cell": {"a": 7.133, "b": 8.359, "c": 12.335, "beta": 120.28}, "sites": [["Tl", "2a", 0, 0, 0], ["Tl", "4e", 0.1956, 0.0929, 0.7486], ["V", "2d", 0.5, 0, 0.5], ["Br", "4e", 0.1589, 0.1509, 0.4616], ["Br", "4e", 0.2944, 0.7334, 0.4338], ["Br", "4e", 0.408, 0.053, 0.2748]], "relaxed_in": "r²SCAN+U+rVV10 (U = 1 eV on V)", "starting_structure": "a calculated one from the Alexandria database"}, "values": {"magnetic_order": "ferromagnetic", "kind_of_order_is_decided_in_this_method": false, "net_moment_μB_per_formula_unit": 2.0, "magnetisation_T": 0.073, "site_moments_μB": {"V": 1.86}, "with_spin_orbit": {"sizes_of_spin_moments_μB": {"V": 1.86}, "net_spin_moment_μB_per_formula_unit": 2.0}, "without_it_on_the_same_k_points": {"sizes_of_spin_moments_μB": {"V": 1.86}, "net_spin_moment_μB_per_formula_unit": 2.0}, "list_of_orders": [{"order": "parallel spins", "energy_meV_per_magnetic_atom": 0}, {"order": "spins opposed in none of the V–V pairs at 7.13 Å and half at 7.45 Å", "energy_meV_per_magnetic_atom": 0.4}, {"order": "spins opposed in all of the V–V pairs at 7.13 Å and none at 7.45 Å", "energy_meV_per_magnetic_atom": 0.5}, {"order": "spins opposed in none of the V–V pairs at 7.13 Å and all at 7.45 Å", "energy_meV_per_magnetic_atom": 0.5}]}, "ground_state": {"method": "r²SCAN+U+rVV10", "program": "dft", "energy_above_hull_meV_per_atom": 21}, "notes_on_the_results": {"notes": ["By their coarse meshes of k-points, the list's energies can be several meV off.", "The magnetic order is undecided, since the lowest states are too close to rank with confidence. The values are for one of them. The spins lie 7.1 Å or more apart and hardly couple, so they would be paramagnetic at all but the lowest temperatures.", "This is the lowest state found from 12 collinear starts. The list's distances and energies, per V, are from rougher runs with fewer k-points, on the structure relaxed from parallel spins. In the rougher runs, an opposed order at +0.5 meV per V has a gap in r²SCAN+U+rVV10 that is 0.19 eV wider than parallel spins'. The list leaves out further states, from +0.6 up.", "The electrons with a U may settle in several states, and this is the lowest that a search found in this cell."]}}